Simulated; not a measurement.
{"formula": "BaRhS2", "space_group": "Cmcm", "property": "band gap", "method": {"name": "HSE06, without phonons or spin–orbit coupling", "program": "dft", "known_error": "In our tests HSE06 left no gap in two magnets that are measured to have one of about 1 eV or more."}, "notes": ["The calculation keeps the crystal's symmetry, so it could miss a gap that needs orbitals or charges to order, or atoms to pair.", "Spin–orbit coupling, which is left out, can open a gap in a partly filled 4d or 5d shell.", "An atomic sphere holds only a third to three quarters of a 4d or 5d ion's spin."], "caution": "The crystal's structure or ground state is in some doubt; see the notes after the results.", "values": {"band_gap_eV": 0.0, "sizes_of_the_largest_moments_within_atomic_spheres_μB": {"Rh": 0.23}}, "structure": {"cell": {"a": 6.725, "b": 10.755, "c": 5.404}, "sites": [["Ba", "4c", 0, 0.3501, 0.25], ["Rh", "4a", 0, 0, 0], ["S", "8g", 0.2352, 0.0992, 0.25]], "relaxed_in": "r²SCAN+rVV10", "starting_structure": "a calculated one from the Alexandria database"}, "ground_state": {"method": "r²SCAN+rVV10", "program": "dft", "energy_above_hull_meV_per_atom": 112, "band_gap_eV": 0.0, "magnetic_order": "ferromagnetic", "kind_of_order_is_decided_in_this_method": false}, "notes_on_the_results": {"notes": ["Neither spin has a gap at the Fermi level in HSE06.", "The remaining notes are on the crystal's structure and ground state.", "The magnetic order is undecided, since the lowest states are too close to rank with confidence. DFT often gives a metal weak moments that the real one lacks, so this one's may not be real."]}, "run_times": {"this_property": ["HSE06 single point with band energies, 2 runs (8 atoms, 105 k-points, bands at 7 k-points, spin-polarised): 52 to 55 s each on 16 vCPUs (Intel Xeon).", "PBEsol+U single point, 4 runs (8 atoms, 3×3×3 k-mesh, spin-polarised): 5 to 9 s each on 4 vCPUs, summing to 28 s.", "PBEsol+U search for the lowest filling of the orbitals (8 atoms, 3×3×3 k-mesh, spin-polarised, light settings): 20 s on 4 vCPUs (Intel Xeon).", "Together these used 32 vCPU-minutes."]}}